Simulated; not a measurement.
{"formula": "Cu6Hg3Sb4S12", "space_group": "R3", "property": "band gap", "method": {"name": "HSE06, without phonons or spin–orbit coupling, but for the values that name the coupling", "program": "dft", "known_error": "In our tests on 80 compounds of Cu or Ag, HSE06 missed the measured gap by 0.35 eV on average, and was usually too narrow."}, "notes": ["The change that spin–orbit coupling makes to the gap is from HSE06 made self-consistent with it."], "caution": "The crystal's structure or ground state is in some doubt; see the notes after the results.", "structure": {"cell": {"a": 14.076, "c": 9.511}, "sites": [["Cu", "9b", 0.0305, 0.4386, 0], ["Cu", "9b", 0.0512, 0.8931, 0.6725], ["Hg", "9b", 0.106, 0.7443, 0.0066], ["Sb", "3a", 0, 0, 0.3059], ["Sb", "9b", 0.1657, 0.049, 0.9954], ["S", "9b", 0.027, 0.4236, 0.759], ["S", "9b", 0.0623, 0.8864, 0.4304], ["S", "9b", 0.1047, 0.764, 0.7312], ["S", "9b", 0.1899, 0.0612, 0.7392]], "relaxed_in": "r²SCAN", "starting_structure": "a calculated one from the Materials Project"}, "values": {"band_gap_eV": 1.11, "gap_type": "direct", "valence_top_at": "Γ", "conduction_bottom_at": "Γ", "least_direct_gap_eV": 1.11, "band_gap_with_spin_orbit_eV": 1.09, "least_direct_gap_with_spin_orbit_eV": 1.09}, "ground_state": {"method": "r²SCAN", "program": "dft", "energy_above_hull_meV_per_atom": 16, "band_gap_eV": 0.43, "band_gap_with_spin_orbit_eV": 0.4, "magnetic_order": "none"}, "notes_on_the_results": {"notes": ["The coupling changes the ground state's gap by at most a third, and on average narrows its direct gaps by under a third of the least one, so the bands are taken not to be inverted by it.", "The remaining notes are on the crystal's structure and ground state.", "The ground state's band edges weren't searched for again with spin–orbit coupling, so its gap with that may be too wide."]}, "run_times": {"this_property": ["HSE06 single point with band energies, 2 runs (25 atoms): 30 s (2×2×2 k-mesh, bands at 1 k-point) and 2.1 min (3×3×3 k-mesh, bands at 4 k-points) on 16 vCPUs (AMD EPYC).", "HSE06+SOC single point (25 atoms, 3×3×3 k-mesh): 3.7 min on 32 vCPUs (AMD EPYC).", "Together these used 2.7 vCPU-hours."]}}